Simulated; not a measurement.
{"formula": "BrCl", "space_group": "Cmcm", "property": "Seebeck coefficient against doping and temperature", "of": {"carriers": "electrons"}, "method": {"name": "Boltzmann equation at a constant relaxation time, on r²SCAN's bands with spin–orbit coupling and without rVV10", "program": "The DFT code and BoltzTraP2 26.3.1", "known_error": "In our only tests with gaps over 1 eV in r²SCAN, on three oxides and TiCoSb, whose gaps reach 2.2 eV, it fell short of all 14 measured coefficients, typically by a third."}, "notes": ["BoltzTraP2 interpolated the bands from 473 k-points that symmetry leaves distinct, and misses further points near the edges by about 1 meV.", "Each mass is that of one parabolic band with as many electrons and the same conductivity or Seebeck coefficient.", "The values without an axis are for grains of all orientations side by side.", "While one sign of carrier conducts, the coefficient depends on how the relaxation time changes with energy, and not on its length. The second set of values has scattering in proportion to the density of states, which in doped crystals missed measurements by more, nearly always falling short, and sometimes had the wrong sign.", "Doping only moves the Fermi level in the static crystal's bands, which is crude at 10²¹ per cm³. Phonon drag and polarons are left out, and whether the crystal can be so doped or so heated isn't calculated.", "The remaining notes are on the crystal's structure and ground state.", "The gap of a halide in r²SCAN+rVV10 is typically 25 to 35% too narrow, by our tests."], "caution": "Some of these results are doubtful; see the notes after them.", "values": {"net_doping_per_cm3": [1e+18, 1e+19, 1e+20, 1e+21], "seebeck_coefficient_microvolt_per_K": {"300 K": [-671, -474, -285, -142], "600 K": [-798, -600, -403, -218], "900 K": [-844, -646, -448, -253]}, "seebeck_coefficient_with_scattering_by_density_of_states_microvolt_per_K": {"300 K": [-574, -377, -188, -50], "600 K": [-717, -519, -325, -161], "900 K": [-798, -600, -403, -221]}, "seebeck_coefficient_by_axis_microvolt_per_K": {"a": {"300 K": [-657, -459, -268, -109], "600 K": [-750, -551, -354, -163], "900 K": [-789, -591, -393, -196]}, "b": {"300 K": [-688, -491, -302, -158], "600 K": [-807, -609, -412, -222], "900 K": [-839, -641, -443, -245]}, "c": {"300 K": [-663, -466, -276, -134], "600 K": [-797, -599, -403, -220], "900 K": [-853, -655, -457, -264]}}, "conductivity_over_relaxation_time_1e18_per_ohm_m_s": {"300 K": [0.014, 0.14, 1.4, 11], "600 K": [0.0099, 0.099, 0.98, 9.0], "900 K": [0.0086, 0.086, 0.85, 8.2]}, "conductivity_over_relaxation_time_by_axis_1e18_per_ohm_m_s": {"a": {"300 K": [0.0039, 0.039, 0.37, 2.7], "600 K": [0.0021, 0.021, 0.2, 1.7], "900 K": [0.0014, 0.014, 0.14, 1.2]}, "b": {"300 K": [0.015, 0.15, 1.5, 13], "600 K": [0.012, 0.12, 1.2, 11], "900 K": [0.011, 0.11, 1.1, 10]}, "c": {"300 K": [0.024, 0.24, 2.2, 16], "600 K": [0.016, 0.16, 1.5, 14], "900 K": [0.014, 0.14, 1.4, 13]}}, "undoped_seebeck_coefficient_microvolt_per_K": {"900 K": 220}, "undoped_seebeck_coefficient_with_scattering_by_density_of_states_microvolt_per_K": {"900 K": 475}, "undoped_seebeck_coefficient_by_axis_microvolt_per_K": {"a": {"900 K": 691}, "b": {"900 K": -730}, "c": {"900 K": 454}}, "undoped_conductivity_over_relaxation_time_1e18_per_ohm_m_s": {"900 K": 8.3e-05}, "undoped_conductivity_over_relaxation_time_by_axis_1e18_per_ohm_m_s": {"a": {"900 K": 2.5e-05}, "b": {"900 K": 5.4e-05}, "c": {"900 K": 0.00017}}, "undoped_carriers_of_each_sign_per_cm3": {"900 K": 4000000000000000.0}, "fermi_level_above_the_conduction_band_bottom_eV": {"300 K": [-0.13, -0.07, -0.01, 0.07], "600 K": [-0.34, -0.22, -0.1, 0.03], "900 K": [-0.57, -0.4, -0.22, -0.03]}, "conductivity_mass_in_electron_masses": {"300 K": [2.0, 2.0, 2.1, 2.7], "600 K": [2.9, 2.9, 2.9, 3.1], "900 K": [3.3, 3.3, 3.3, 3.4]}, "seebeck_mass_in_electron_masses": {"300 K": [4.0, 4.0, 4.2, 5.6], "600 K": [5.3, 5.3, 5.3, 5.6], "900 K": [5.0, 5.0, 5.0, 5.0]}, "highest_power_factor_over_relaxation_time_1e10_W_per_m_K2_s": {"300 K": 21, "600 K": 43, "900 K": 52}, "doping_at_that_power_factor_per_cm3": {"300 K": 1e+21, "600 K": 1e+21, "900 K": 1e+21}, "seebeck_coefficient_at_that_power_factor_microvolt_per_K": {"300 K": -142, "600 K": -218, "900 K": -253}, "gap_of_these_bands_eV": 1.96}, "structure": {"cell": {"a": 6.391, "b": 4.568, "c": 7.703}, "sites": [["Br", "4a", 0, 0, 0], ["Cl", "4c", 0, 0.3131, 0.25]], "relaxed_in": "r²SCAN+rVV10", "starting_structure": "a calculated one from the Materials Project"}, "ground_state": {"method": "r²SCAN+rVV10", "program": "dft", "energy_above_hull_meV_per_atom": 0, "magnetic_order": "none"}, "notes_on_the_results": {"notes": ["The bands have a gap of 1.96 eV, against a gap of 1.96 eV without spin–orbit coupling.", "Within 0.3 eV of their bottom, the conduction bands have minima at a point near k = (1, 0, 0.35) (2 valleys) and at a point near k = (0, 0.19, 0) (2 valleys, 0.07 eV higher). Here k is in the reciprocal axes of the conventional cell. Valleys with a barrier of under 15 meV between them count as one.", "The undoped values hang on the gap, and the coefficient above all on the assumption that electrons and holes have the same relaxation time. At 900 K they hold only for a perfect crystal, since a real one's defects can outnumber so few carriers. At 900 K the coefficient can be tens of μV/K off, since the sums count no state over 18 kT from the Fermi level. At 300 and 600 K the gap is too wide for the sums to give them.", "The highest power factor is sought among the dopings of 10¹⁷ to 10²¹ per cm³ that give the coefficient the carriers' own sign, and leave the Fermi level within 0.5 eV of the gap. At 300, 600 and 900 K it is still rising at one of those limits.", "The remaining notes are on the crystal's structure and ground state.", "The crystal's relaxation began in space group Cmc2_1 with 4 atoms in the primitive cell, and ended within 0.03 Å of the higher symmetry of space group Cmcm."]}, "run_times": {"this_property": ["r²SCAN single point, 2 runs (4 atoms): 7 s (96 k-points) and 10 s (336 k-points) on 4 vCPUs (AMD EPYC).", "r²SCAN single point with band energies, 3 runs (4 atoms, 96 k-points): from 7 s (bands at 23 k-points) to 11 s (bands at 123 k-points) on 4 vCPUs (AMD EPYC), summing to 25 s.", "r²SCAN+SOC single point with band energies, 3 runs (4 atoms, 96 k-points): from 8 s (bands at 70 k-points) to 12 s (bands at 282 k-points) on 16 vCPUs (AMD EPYC), summing to 29 s.", "r²SCAN+SOC single point with band energies (4 atoms, 96 k-points, bands at 26 k-points): 16 s on 4 vCPUs (Intel Xeon).", "BoltzTraP2, band interpolation and Boltzmann transport (4 atoms, 6 bands, 473 irreducible k-points): 31 s on 4 vCPUs (AMD EPYC).", "BoltzTraP2, band interpolation and search for valleys (4 atoms, 6 bands, 473 irreducible k-points): 26 s on 4 vCPUs (AMD EPYC).", "Together these used 15 vCPU-minutes."]}}